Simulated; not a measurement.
{"title": "First ligand exchange, on β-Si₃N₄(0001) with 6.0 NH₂ and 6.0 NH per nm²: AlBr₃ monomer binds at N–H and loses Br as HBr", "sort": "first ligand exchange", "process": "Steps of this sort occur in a precursor's half-cycle of atomic layer deposition. These molecules and this surface are one of many combinations that were calculated for comparison, and need not be a working process.", "equation": "N–H* + AlBr₃ → N–AlBr₂* + HBr", "notation": "A star marks what is bound to the surface. AlBr₃ arrives as a monomer. Such compounds can form dimers or chains, and the energies leave out what it takes to part those.", "surface": "β-Si₃N₄(0001) with 6.0 NH₂ and 6.0 NH per nm²", "molecules": ["AlBr₃, aluminium tribromide", "HBr, hydrogen bromide"], "series": [{"series": "on several surfaces: AlBr₃ monomer binds at X–H and loses Br as HBr", "what_changes": "the surface", "here": "β-Si₃N₄(0001) with 6.0 NH₂ and 6.0 NH per nm²"}, {"series": "on β-Si₃N₄(0001) with 6.0 NH₂ and 6.0 NH per nm²: MBr₃ binds at N–H and loses Br as HBr", "what_changes": "the central atom M", "here": "Al (monomer)"}, {"series": "on β-Si₃N₄(0001) with 6.0 NH₂ and 6.0 NH per nm²: AlL₃ binds at N–H and loses L as HL", "what_changes": "the ligand L", "here": "Br (monomer)"}], "method": {"slab": "The slab was cut from the bulk crystal, with five atomic planes. Its lowest layers are held at the bulk's places, and their cut bonds are capped with H. Its top was annealed with the learned potential PET-MAD-S 1.6, and r²SCAN+rVV10 then chose among several forms. The cell has r²SCAN+rVV10's own lattice constants. The crystal's own narrow channels run straight through the slab, to its held back. For this record DFT relaxed all but the 60 held atoms of the slab's 159 (Si₄₅N₆₉H₄₅), in a periodic cell of 13.16 by 13.16 Å at 120° (1.50 nm²) that is 25 Å high. Any DFT that went into making the slab beforehand, as for its lattice constants, was done in our DFT code, another plane-wave PAW code.", "dft": "Plane-wave PAW DFT in VASP 6.6.1, with a cutoff of 500 eV, the Γ point alone, Gaussian smearing of 0.01 eV and a dipole correction. Each gas is one molecule in a box, at the same cutoff. The PAW datasets are VASP's Al, Br_GW, H_GW, N_GW_new and Si, whose projectors are applied in real space on slabs. Structures were converged on r²SCAN+rVV10's own forces, to 0.03 eV/Å unless a doubt says otherwise, by our optimiser, in which a learned potential only chooses the next point. Each energy is then a single point from a fresh start, with its total moment held at a whole number. Where a closed shell on a slab had orbitals that polarise easily, or a narrow gap, a start with opposed moments was tried too, and a triplet if that won, if the gap was narrow or, in r²SCAN+rVV10, if one atom had filled and empty levels close together. A molecule with a small gap was tried at other total moments. Other methods began from r²SCAN+rVV10's moments, and on a slab kept an open shell's total. The lowest state is given, and that search can miss a lower one. The values in HSE06-D3(BJ), rev-vdW-DF2 and RPBE are such single points on r²SCAN+rVV10's structures, and not those methods' own minima or saddles. RPBE has no dispersion term, so can put a state that dispersion binds, as it does a large adsorbed molecule, far too high. Short launches in RPBE start each run, seed its spins, and print the charges of r²SCAN+rVV10's orbitals, which they then hold still. Their energies and forces, of which VASP can warn, aren't used.", "search": "Paths were searched with the potential PET-MAD (PET-MAD-S 1.6, learned from r²SCAN without spin), with D3(BJ) added. From 26 choices of reacting atoms it relaxed 201 poses with the bonds half made, tried to climb from 36 of them to saddles, and drove the bonds from 20 other starts, and found 32 paths, repeats included. The choices were of these sorts: at an NH₂ bonded to one Si, with that group's own hydrogen; at an NH₂ bonded to one Si, with the proton brought to an NH bonded to two Si; at an NH₂ bonded to one Si, with the proton brought to an NH₂ bonded to one Si; at an NH bonded to two Si, with that group's own hydrogen; at an NH bonded to two Si, with the proton brought to an NH₂ bonded to one Si; at an NH bonded to two Si, with the proton brought to an NH bonded to two Si; at an NH bonded to two Si, with that group's own hydrogen, from a start that also touches an NH₂ bonded to one Si; at an NH₂ bonded to one Si, with that group's own hydrogen, from a start that also touches an NH bonded to two Si; and 1 more. A second learned potential made 150 further searches for saddles and relaxed 200 poses of the adsorbed gas. The path that is given began as the second potential's proposal. 7 of the lowest paths were then tried in DFT. The record gives one that runs downhill from the gas if there is one, and otherwise the lowest, preferring those without side reactions. Each saddle has a negative curvature in DFT, and was followed down on both sides. A lower path, or another reaction altogether, may exist. Any barrier between the gas and the path's start wasn't searched for in DFT.", "clusters": "A value “on a cluster” is the slab's in HSE06-D3(BJ), plus the named method's less HSE06-D3(BJ)'s on H14AlBr3N4Si3, which is cut from each structure around the reacting atoms, with H on its 8 cut bonds. A gas is its own cluster. Those runs are PySCF's, all-electron and scalar-relativistic (X2C), with density fitting and no counterpoise correction. The functionals are in x2c-TZVPPall with added diffuse functions, and the VV10 and rVV10 terms are evaluated on densities that were converged without them. Whatever the cluster leaves out, such as most of a molecule's binding by dispersion, stays the hybrid's. As a test of the cut, the change from r²SCAN+rVV10 to HSE06-D3(BJ) in the barrier differs by 0.06 eV between cluster and slab, or 4% of that value. In six other cases, ωB97M-V's values on a cluster lay a mean 0.07 eV (6%) from its values on the whole slab in our DFT code, mostly binding more, and 0.19 eV (25%) for one adsorption.", "zero_point_terms": "They are harmonic, from the vibrations of 12 atoms at and around the reacting bonds, with all the others held. Each is for r²SCAN+rVV10's own states, and needn't suit a method whose value is between others. DFT's are from central differences of 0.03 Å, which soften the turning of an X–H, so that a free H₂'s or HF's reads up to about 200i cm⁻¹. "}, "known_errors": ["This sort of step missed our check against measurements. Against 4 measured apparent activation energies, of silanes with silica's OH and of water with Al–CH₃, with zero-point terms added, r²SCAN+rVV10 was off by 0.27 eV on average (31% of their mean size), and too low in 2. On the same structures the error was 0.26 eV (30%) in HSE06-D3(BJ), 0.28 eV (33%) in rev-vdW-DF2, 0.48 eV (56%) in RPBE. Of 5 differences over 0.3 eV between those cases, r²SCAN+rVV10 had the right sign in 3, and was off by 0.45 eV (55%) on average. One reference was measured in supercritical CO₂, and one is our slope through two measured rates. No barrier of a metal precursor, or on a nitride, was checked. As a rough test of energies, one molecule's ligand exchanges in r²SCAN+rVV10 released this share of a whole cycle's measured heat, which includes the film's condensation: 72% for Al₂O₃. These checks, and any counts of repeated searches, are from calculations in our DFT code, another code. On our DFT code's structures for 81 cases, VASP's barriers and energies differed from that code's by a mean 0.016 eV in r²SCAN+rVV10 (1.4% of their mean size), by 0.009 eV or less in HSE06-D3(BJ) and RPBE (under 1%), and by 0.031 eV in rev-vdW-DF2 (3%). In the 38 quickest of 64 cases that were repeated whole, r²SCAN+rVV10's values differed by a median 0.013 eV (1%). But three of those searches ended with another path or site, and had values up to fourfold, or 1.5 eV, apart.", "In 97 random steps of this kind, searched with one potential, a second search with twice the tries found a path more than 0.1 eV lower, or one with no barrier, in 16, where barriers averaged 0.9 eV. Three slower ones hadn't ended, and neither search can find a mechanism that wasn't among its routes.", "In our DFT code, a finer k-mesh moved barriers and reaction energies by under 0.01 eV on average (under 1%), and by 0.17 eV at most.", "Energies are electronic ones, extrapolated to no smearing, with no zero-point, thermal or entropy terms and no spin–orbit coupling. They hold for this slab and coverage, and the slab's size wasn't varied for this case."], "doubts": ["Some of these results are doubtful; see the notes after them."], "reacting_bonds": {"site_and_mechanism": "at an NH₂ bonded to one Si, with the proton brought to an NH₂ bonded to one Si (as the search began, since a pair that it drew together doesn't meet on the path)", "bonds_to_form": ["Al160–N134"], "bonds_to_break": ["N134–H137", "Al160–Br162"], "pairs_that_the_search_drew_together": ["H137–Br162", "H137–N143"]}, "outcome": "Two saddles were found on the path. The path's largest rise is from the adsorbed complex to the products apart.", "values": [{"quantity": "barrier", "definition": "The energy of saddle 2 less that of the adsorbed complex. It's the path's largest rise from a minimum to a later saddle. The path itself starts 0.90 eV above the latter, and no barrier between those two was calculated.", "eV": {"r²SCAN+rVV10": 1.47, "HSE06-D3(BJ)": 1.47, "rev-vdW-DF2": 1.37, "RPBE": 1.52, "ωB97M-V on a cluster": 1.41}, "agreement": "The slab's 3 methods with dispersion span 0.10 eV, or 7% of r²SCAN+rVV10's value.", "zero_point_term_to_add_eV": {"r²SCAN+rVV10": -0.17}}, {"quantity": "saddle's energy from the gas", "definition": "The energy of saddle 2 less that of the reactants apart. It's negative where the saddle lies below the gas's level.", "eV": {"r²SCAN+rVV10": -0.91, "HSE06-D3(BJ)": -1.12, "rev-vdW-DF2": -0.81, "RPBE": 0.33, "ωB97M-V on a cluster": -1.09}, "agreement": "The slab's 3 methods with dispersion agree on the sign, and span 0.31 eV, or 34% of r²SCAN+rVV10's value. RPBE, without dispersion, has the opposite sign to r²SCAN+rVV10.", "zero_point_term_to_add_eV": {"r²SCAN+rVV10": -0.1}}, {"quantity": "reverse barrier, out of an earlier well", "definition": "The energy of saddle 1 less that of intermediate 1. It's the largest such rise on the way back from the path's end. Intermediate 1 comes before the step's own change is complete, and from the path's end back to it the largest rise is only 0.09 eV in r²SCAN+rVV10.", "eV": {"r²SCAN+rVV10": 0.37, "HSE06-D3(BJ)": 0.4, "rev-vdW-DF2": 0.35, "RPBE": 0.3, "ωB97M-V on a cluster": 0.36}, "agreement": "The slab's 3 methods with dispersion span 0.05 eV, or 14% of r²SCAN+rVV10's value.", "zero_point_term_to_add_eV": {"r²SCAN+rVV10": 0.0}}, {"quantity": "largest rise", "definition": "Each method's own largest rise from one state to a later one, between the reactants and the products, among the states that it calculated. In r²SCAN+rVV10 it's from the adsorbed complex to the products apart.", "eV": {"r²SCAN+rVV10": 1.82, "HSE06-D3(BJ)": 1.85, "rev-vdW-DF2": 1.69, "RPBE": 1.52, "ωB97M-V on a cluster": 1.74}, "agreement": "The slab's 3 methods with dispersion span 0.16 eV, or 9% of r²SCAN+rVV10's value.", "zero_point_term_to_add_eV": {"r²SCAN+rVV10": -0.2}}, {"quantity": "adsorption energy", "definition": "The energy of the adsorbed complex less that of the reactants apart. It's negative where the gas binds, before it reacts. Only places near the reacting sites were searched.", "eV": {"r²SCAN+rVV10": -2.38, "HSE06-D3(BJ)": -2.59, "rev-vdW-DF2": -2.19, "RPBE": -1.18, "ωB97M-V on a cluster": -2.5}, "agreement": "The slab's 3 methods with dispersion agree on the sign, and span 0.40 eV, or 17% of r²SCAN+rVV10's value. RPBE, without dispersion, has the same sign as r²SCAN+rVV10.", "zero_point_term_to_add_eV": {"r²SCAN+rVV10": 0.06}}, {"quantity": "reaction energy", "definition": "The energy of the products apart less that of the reactants apart. It's negative where the step releases energy. The surface after was relaxed from this path's end, and may not be in its lowest form.", "eV": {"r²SCAN+rVV10": -0.56, "HSE06-D3(BJ)": -0.74, "rev-vdW-DF2": -0.5, "RPBE": 0.22, "ωB97M-V on a cluster": -0.76}, "agreement": "The slab's 3 methods with dispersion agree on the sign, and span 0.24 eV, or 43% of r²SCAN+rVV10's value. RPBE, without dispersion, has the opposite sign to r²SCAN+rVV10.", "zero_point_term_to_add_eV": {"r²SCAN+rVV10": -0.14}}, {"quantity": "reaction energy to the lowest product found", "definition": "The same equation's energy, to the lowest product of a separate search over sites and conformers, which a learned potential proposed and DFT relaxed. No path to that product was calculated. This case's series take this value. Its route or site, before it relaxed: at an NH bonded to two Si, with that group's own hydrogen, from a start that also touches an NH₂ bonded to one Si.", "eV": {"r²SCAN+rVV10": -0.79, "HSE06-D3(BJ)": -1.06, "rev-vdW-DF2": -0.71, "RPBE": 0.14}, "agreement": "The slab's 3 methods with dispersion agree on the sign, and span 0.35 eV, or 44% of r²SCAN+rVV10's value. RPBE, without dispersion, has the opposite sign to r²SCAN+rVV10."}, {"quantity": "reaction energy before anything leaves", "definition": "The energy of the path's end less that of the reactants apart.", "eV": {"r²SCAN+rVV10": -1.0, "HSE06-D3(BJ)": -1.22, "rev-vdW-DF2": -0.92, "RPBE": 0.17, "ωB97M-V on a cluster": -1.15}, "agreement": "The slab's 3 methods with dispersion agree on the sign, and span 0.30 eV, or 30% of r²SCAN+rVV10's value. RPBE, without dispersion, has the opposite sign to r²SCAN+rVV10.", "zero_point_term_to_add_eV": {"r²SCAN+rVV10": -0.1}}, {"quantity": "desorption energy of what leaves", "definition": "The energy of the products apart less that of the path's end. It includes the surface's relaxation afterwards, and no barrier to it was searched for.", "eV": {"r²SCAN+rVV10": 0.44, "HSE06-D3(BJ)": 0.48, "rev-vdW-DF2": 0.43, "RPBE": 0.04, "ωB97M-V on a cluster": 0.39}, "agreement": "The slab's 3 methods with dispersion agree on the sign, and span 0.05 eV, or 11% of r²SCAN+rVV10's value. RPBE, without dispersion, has the same sign as r²SCAN+rVV10.", "zero_point_term_to_add_eV": {"r²SCAN+rVV10": -0.04}}], "rate_constants": {"about": "log₁₀ of rates in s⁻¹ over one saddle at one site, by harmonic transition-state theory. Each takes its method's energies, and r²SCAN+rVV10's quantum vibrations of the atoms that the zero-point terms cover, with those under 50 cm⁻¹ raised to that. The spread is that of the methods with dispersion. It isn't the whole error, since tunnelling, other paths, anharmonic motion and the other atoms' entropy are left out. None is given where a barrier is too low for the theory, or from a molecule that the method binds by under 3kT. They haven't been checked against measurements, and aren't rates of growth or etching.", "tables": [{"of": "From the adsorbed complex over saddle 2. The molecule can desorb instead, so this doesn't rank gases by how readily they react. The products lie above this saddle, so the whole step can be far slower.", "rates": [{"celsius": 100, "log10_per_second": {"r²SCAN+rVV10": -4.7, "HSE06-D3(BJ)": -4.6, "rev-vdW-DF2": -3.3, "RPBE": -5.2, "ωB97M-V on a cluster": -3.8}, "spread_in_decades": 1.4}, {"celsius": 200, "log10_per_second": {"r²SCAN+rVV10": -0.8, "HSE06-D3(BJ)": -0.8, "rev-vdW-DF2": 0.3, "RPBE": -1.2, "ωB97M-V on a cluster": -0.1}, "spread_in_decades": 1.1}, {"celsius": 300, "log10_per_second": {"r²SCAN+rVV10": 1.7, "HSE06-D3(BJ)": 1.8, "rev-vdW-DF2": 2.6, "RPBE": 1.4, "ωB97M-V on a cluster": 2.3}, "spread_in_decades": 0.9}, {"celsius": 400, "log10_per_second": {"r²SCAN+rVV10": 3.5, "HSE06-D3(BJ)": 3.6, "rev-vdW-DF2": 4.3, "RPBE": 3.2, "ωB97M-V on a cluster": 4.0}, "spread_in_decades": 0.8}]}, {"of": "Backwards from intermediate 1 over saddle 1.", "rates": [{"celsius": 100, "log10_per_second": {"r²SCAN+rVV10": 7.4, "HSE06-D3(BJ)": 6.9, "rev-vdW-DF2": 7.6, "RPBE": 8.3, "ωB97M-V on a cluster": 7.5}, "spread_in_decades": 0.7}, {"celsius": 200, "log10_per_second": {"r²SCAN+rVV10": 8.5, "HSE06-D3(BJ)": 8.1, "rev-vdW-DF2": 8.6, "RPBE": 9.2, "ωB97M-V on a cluster": 8.6}, "spread_in_decades": 0.5}, {"celsius": 300, "log10_per_second": {"r²SCAN+rVV10": 9.2, "HSE06-D3(BJ)": 8.9, "rev-vdW-DF2": 9.3, "RPBE": 9.8, "ωB97M-V on a cluster": 9.3}, "spread_in_decades": 0.4}, {"celsius": 400, "log10_per_second": {"r²SCAN+rVV10": 9.7, "HSE06-D3(BJ)": 9.4, "rev-vdW-DF2": 9.8, "RPBE": 10.2, "ωB97M-V on a cluster": 9.8}, "spread_in_decades": 0.4}]}]}, "notes": ["Where two minima follow each other on the path, the saddle between them wasn't located. They can differ in conformation or in bonding.", "HSE06-D3(BJ)'s exact exchange is on VASP's coarser grid (PRECFOCK = Fast). "], "states": {"about": "All of these are r²SCAN+rVV10's, unless a key names another method. An atom's number is its place in the cell, and a bonded neighbour is any atom within about 1.3 times the sum of the covalent radii, which at a saddle can be a mere contact. Energies count from the surface before the step, with any arriving gas far away. An imaginary wavenumber is from DFT's curvature along a direction that the optimiser's model gave, so its size is roughly a lower limit. Stiff vibrations are the harmonic ones above 1300 cm⁻¹, of the atoms around the reacting bonds alone. A slab's gap and edges are those of the whole thin slab at its k-points, surface states and underside included, so they aren't the material's own. Where a molecule has no bound empty level, its LUMO is a state of its box. The dipole is the whole cell's, and is positive where its positive end is on top. Bader's charges are from VASP's smooth valence density, in basins that critic2 found, and in tests lay up to 0.23 e from those of our DFT code (about 6% of Si's, and 10% of H's). ", "in_order": [{"state": "the surface before the step", "is": "a minimum", "lengths_Å": {"N134–H137": 1.01, "H137–N143": 3.9}, "stiff_vibrations_per_cm": [1524, 1529, 3501, 3502, 3602, 3603], "bonded_neighbours_Å": {"N134": "H140 1.01, H137 1.01, Si86 1.73", "H137": "N134 1.01", "N143": "H149 1.01, H147 1.01, Si89 1.73"}, "bader_charges_e": {"N134": -1.67, "H137": 0.43, "N143": -1.67}, "gap_eV": {"r²SCAN+rVV10": 3.7, "HSE06-D3(BJ)": 4.14}, "band_edges_from_the_vacuum_eV": {"r²SCAN+rVV10": {"highest_filled": -4.24, "lowest_empty": -0.54}, "HSE06-D3(BJ)": {"highest_filled": -4.86, "lowest_empty": -0.72}}, "dipole_e_Å": 0.75}, {"state": "the arriving gas", "is": "a molecule of AlBr₃", "lengths_Å": {"Al160–Br162": 2.22}, "bonded_neighbours_Å": {"Br162": "Al160 2.22"}, "bader_charges_e": {"Al160": 2.26, "Br162": -0.75}, "homo_lumo_gap_eV": {"r²SCAN+rVV10": 5.56, "HSE06-D3(BJ)": 6.13}}, {"state": "the adsorbed complex", "is": "a minimum off the path, the lowest that was found with the gas whole, which may lie at another site", "energy_eV": -2.38, "lengths_Å": {"Al160–Br162": 2.3, "Al160–N134": 1.92, "Al160–H137": 2.37}, "stiff_vibrations_per_cm": [1539, 1573, 2963, 3318, 3489, 3591], "bonded_neighbours_Å": {"N134": "H137 1.03, H140 1.05, Si86 1.81, Al160 1.92", "H137": "N134 1.03", "Br162": "Al160 2.30"}, "bader_charges_e": {"N134": -1.81, "H137": 0.47, "Al160": 2.34, "Br162": -0.79, "sum over the atoms from the gas": -0.03}, "gap_eV": {"r²SCAN+rVV10": 4.21, "HSE06-D3(BJ)": 4.81}, "dipole_e_Å": -0.41}, {"state": "the path's start", "is": "a minimum", "energy_eV": -1.48, "lengths_Å": {"Al160–N134": 2.15, "N134–H137": 1.02, "Al160–Br162": 2.45, "H137–Br162": 3.84, "H137–N143": 4.7}, "other_bonds_since_the_reactants": "N151–Al160 formed"}, {"state": "saddle 1", "is": "a saddle", "energy_eV": -1.19, "lengths_Å": {"Al160–N134": 2.01, "N134–H137": 1.02, "Al160–Br162": 3.21, "H137–Br162": 3.68, "H137–N143": 4.35}, "angles_deg": {"H137–N134–Al160": 100, "Br162–Al160–N134": 66}, "stiff_vibrations_per_cm": [1494, 1552, 2732, 3434, 3491, 3592], "bonded_neighbours_Å": {"N134": "H137 1.02, H140 1.06, Si86 1.81, Al160 2.01", "H137": "N134 1.02", "N143": "H149 1.01, H147 1.01, Si89 1.72", "Br162": "none"}, "bader_charges_e": {"N134": -1.79, "H137": 0.45, "N143": -1.67, "Al160": 2.35, "Br162": -0.76}, "gap_eV": {"r²SCAN+rVV10": 4.05, "HSE06-D3(BJ)": 4.63}, "dipole_e_Å": -1.02, "other_bonds_since_the_reactants": "N151–Al160 formed"}, {"state": "intermediate 1", "is": "a minimum", "energy_eV": -1.56, "lengths_Å": {"Al160–N134": 1.95, "N134–H137": 1.02, "Al160–Br162": 4.19, "H137–Br162": 3.43, "H137–N143": 4.13}, "stiff_vibrations_per_cm": [1527, 1567, 2425, 3209, 3407, 3550], "bonded_neighbours_Å": {"N134": "H137 1.02, H140 1.09, Si86 1.82, Al160 1.95", "H137": "N134 1.02", "N143": "H149 1.01, H147 1.03, Si89 1.72", "Br162": "none"}, "bader_charges_e": {"N134": -1.8, "H137": 0.45, "N143": -1.7, "Al160": 2.37, "Br162": -0.76}, "gap_eV": {"r²SCAN+rVV10": 3.91, "HSE06-D3(BJ)": 4.41}, "dipole_e_Å": -1.11, "other_bonds_since_the_reactants": "N151–Al160 formed"}, {"state": "intermediate 2", "is": "a minimum", "energy_eV": -1.53, "lengths_Å": {"Al160–N134": 1.95, "N134–H137": 1.07, "Al160–Br162": 4.15, "H137–Br162": 2.17, "H137–N143": 3.89}, "other_bonds_since_the_reactants": "N151–Al160 formed"}, {"state": "saddle 2", "is": "a saddle", "energy_eV": -0.91, "lengths_Å": {"Al160–N134": 1.84, "N134–H137": 2.35, "Al160–Br162": 4.37, "H137–Br162": 1.44, "H137–N143": 3.89}, "angles_deg": {"H137–N134–Al160": 93, "Br162–Al160–N134": 55}, "stiff_vibrations_per_cm": [1559, 2414, 3393, 3481, 3562], "bonded_neighbours_Å": {"N134": "H140 1.02, Si86 1.73, Al160 1.84", "H137": "Br162 1.44", "N143": "H149 1.01, H147 1.02, Si89 1.73", "Br162": "H137 1.44"}, "bader_charges_e": {"N134": -1.93, "H137": 0.17, "N143": -1.64, "Al160": 2.37, "Br162": -0.2}, "gap_eV": {"r²SCAN+rVV10": 4.22, "HSE06-D3(BJ)": 4.86}, "dipole_e_Å": -0.5, "other_bonds_since_the_reactants": "N151–Al160 formed"}, {"state": "the path's end", "is": "a minimum", "energy_eV": -1.0, "lengths_Å": {"Al160–N134": 1.82, "N134–H137": 3.11, "Al160–Br162": 4.35, "H137–Br162": 1.46, "H137–N143": 4.75}, "stiff_vibrations_per_cm": [1559, 2139, 3431, 3481, 3564], "bonded_neighbours_Å": {"N134": "H140 1.02, Si86 1.71, Al160 1.82", "H137": "Br162 1.46", "N143": "H149 1.01, H147 1.01, Si89 1.74", "Br162": "H137 1.46"}, "bader_charges_e": {"N134": -1.96, "H137": 0.22, "N143": -1.65, "Al160": 2.37, "Br162": -0.28}, "gap_eV": {"r²SCAN+rVV10": 4.15, "HSE06-D3(BJ)": 4.79}, "dipole_e_Å": -0.45, "other_bonds_since_the_reactants": "N151–Al160 formed"}, {"state": "the surface after the step", "is": "a minimum", "lengths_Å": {"Al160–N134": 1.83}, "stiff_vibrations_per_cm": [1552, 3443, 3496, 3585], "bonded_neighbours_Å": {"N134": "H140 1.02, Si86 1.72, Al160 1.83", "N143": "H149 1.01, H147 1.01, Si89 1.74"}, "bader_charges_e": {"N134": -1.95, "N143": -1.66, "Al160": 2.37}, "gap_eV": {"r²SCAN+rVV10": 4.17, "HSE06-D3(BJ)": 4.77}, "band_edges_from_the_vacuum_eV": {"r²SCAN+rVV10": {"highest_filled": -5.59, "lowest_empty": -1.42}, "HSE06-D3(BJ)": {"highest_filled": -6.19, "lowest_empty": -1.42}}, "dipole_e_Å": -0.36, "other_bonds_since_the_reactants": "N151–Al160 formed"}, {"state": "the leaving gas", "is": "a molecule of HBr", "lengths_Å": {"H137–Br162": 1.42}, "stiff_vibrations_per_cm": [2646], "bonded_neighbours_Å": {"H137": "Br162 1.42", "Br162": "H137 1.42"}, "bader_charges_e": {"H137": 0.12, "Br162": -0.12}, "homo_lumo_gap_eV": {"r²SCAN+rVV10": 6.78, "HSE06-D3(BJ)": 7.31}}]}, "structures": {"about": "Positions in Å of the reacting groups and the atoms that hold them, with the vacuum along +z. The slab is periodic in its plane, so two bonded atoms may be printed a cell apart. The minima and saddles are r²SCAN+rVV10's."}, "notes_on_the_results": {"doubts": ["The path's start lies 0.90 eV above the adsorbed complex. No path up to it was converged, so a higher saddle may lie there. Or a much easier way may start from that complex.", "At saddle 2 none of the step's own bonds is clearly forming or breaking: each is either well beyond a bond's length or little changed by the unstable mode, in which H137 moves most. So it's either a very loose saddle or that of another motion on the way, such as a group's turning. Values that rest on it are this path's, and a better path may lie lower."]}, "run_times": ["search for the step's paths with the learned potential PET-MAD and D3(BJ) (163 atoms): 12,049 s on 16 vCPUs (AMD EPYC).", "first guesses at the step's saddles with the learned potential PET-MAD and D3(BJ) (163 atoms): 901 s on 16 vCPUs (AMD EPYC).", "searches for saddles and their ends with a learned potential, and not DFT, 3 runs (163 atoms): 21 to 345 s each on one shared H100.", "relaxations with a learned potential, and not DFT, 2 runs (161 to 163 atoms): 25 to 36 s each on one shared H100.", "checks of the proposed structures with the learned potential PET-MAD and D3(BJ), 2 runs (163 atoms): 40 to 266 s each on 8 vCPUs (Intel Xeon).", "search for the lowest product with the learned potential PET-MAD and D3(BJ) (163 atoms): 676 s on 16 vCPUs (AMD EPYC).", "single points of a molecule or a capped cluster in HSE06-D3(BJ), ωB97M-V, r²SCAN+rVV10, in a triple-zeta basis, in PySCF, 3 runs (2 to 21 atoms): 9 to 107 s each on 8 vCPUs (AMD EPYC, Intel Xeon).", "single points of a molecule or a capped cluster in HSE06-D3(BJ), ωB97M-V, r²SCAN+rVV10, in a triple-zeta basis, in PySCF, 6 runs (23 to 25 atoms): 177 to 259 s each on 16 vCPUs (AMD EPYC)."]}